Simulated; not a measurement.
{"formula": "NbV4Ni4P4", "space_group": "I4/m", "property": "electric field gradients and quadrupole couplings", "method": {"name": "r²SCAN", "program": "our DFT code", "known_error": "In our tests on 74 crystals, none a known magnet or with a U, 83 quadrupole couplings lay typically 10% from the measured ones, but small ones can be far off, and in four salts with nearly degenerate d orbitals Fe's Mössbauer splittings were mostly 1.6 to 3 times too large."}, "notes": ["The gradients are for atoms at rest. Vzz is the tensor's principal value of largest size. A coupling is the size of eQVzz/h, for the isotope's tabulated quadrupole moment Q (Stone, IAEA, INDC(NDS)-0833, 2021).", "The gradient at Ni is less sure than the known error says. In our repeats of gradients over 0.3 × 10²¹ V/m² that passed our other checks, our DFT code's and VASP's sizes differed by over a quarter at 17 of 48 sites of Ni and 12 of 44 of Ir, against 4% of all others."], "caution": "Some of these results are doubtful; see the notes after them.", "values": {"sites": {"Nb": {"Vzz_1e21_V_per_m2": -0.64, "asymmetry": 0.09, "Vzz_axis": "along c", "isotope": "93Nb", "quadrupole_coupling_size_MHz": 4.95, "highest_NQR_line_MHz": 0.825}, "V": {"Vzz_1e21_V_per_m2": -1.87, "asymmetry": 0.05, "isotope": "51V", "quadrupole_coupling_size_MHz": 2.35, "highest_NQR_line_MHz": 0.503}, "Ni": {"Vzz_1e21_V_per_m2": -2.39, "asymmetry": 0.55, "isotope": "61Ni", "quadrupole_coupling_size_MHz": 9.38, "highest_NQR_line_MHz": 4.92}, "P": {"Vzz_1e21_V_per_m2": 1.39, "asymmetry": 0.19}}}, "structure": {"cell": {"a": 9.611, "c": 3.394}, "sites": [["Nb", "2a", 0, 0, 0], ["V", "8h", 0.3057, 0.3703, 0], ["Ni", "8h", 0.1089, 0.588, 0], ["P", "8h", 0.0618, 0.2552, 0]], "relaxed_in": "r²SCAN", "starting_structure": "a calculated one, made by putting other elements into a structure from the Materials Project or the Crystallography Open Database and relaxing it with the learned potential PET-OMat"}, "ground_state": {"method": "r²SCAN", "program": "our DFT code", "energy_above_hull_meV_per_atom": 48, "magnetic_order": "antiferromagnetic", "kind_of_order_is_decided_in_this_method": false}, "notes_on_the_results": {"notes": ["By Löwdin's projections, Nb's d orbitals hold 4.51 electrons, and dxy + dx²−y² − (dxz + dyz)/2 − dz² is −0.02, with z along the axis of Vzz. These counts move charge from anions to cations, so they compare only between sites with like neighbours, and to about 0.03 electron. A positive imbalance makes Vzz more positive, but uneven p orbitals, which aren't counted, often outweigh it.", "At V, Ni and P, a coarser mesh of k-points may change the gradient by up to a quarter, or by 0.04 × 10²¹ V/m² where it is small.", "The gradients are those of the magnetic state, whose order, uneven filling of the orbitals or slight distortion can give a site a gradient or an asymmetry that the structure's symmetry forbids. Where it makes a site's atoms differ, the largest is given. Vzz runs from −1.87 to −1.79 at V. An NQR line leaves out the hyperfine field of that order, which would split it.", "The remaining notes are on the crystal's structure and ground state.", "The magnetic order is undecided, since the lowest states are too close to rank with confidence. Only some starts reach its moments, and DFT often gives such a metal moments that the real one lacks, so this one's may not be real."]}, "run_times": {"this_property": ["Our DFT code, r²SCAN single point with electric field gradients, 2 runs (13 atoms, spin-polarised): 2.6 min (625 k-points) and 4.7 min (1,280 k-points) on 16 vCPUs (AMD EPYC).", "Our DFT code, r²SCAN single point (13 atoms, 625 k-points, spin-polarised): 3.3 min on 16 vCPUs (AMD EPYC).", "Together these used 2.8 vCPU-hours."]}}